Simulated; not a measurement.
{"formula": "K3NaCr2O8", "space_group": "P-3m1", "property": "band gap", "method": {"name": "HSE06, without phonons or spin–orbit coupling, but for the values that name the coupling", "program": "dft", "known_error": "We have no test on chromates, and in our tests on 35 oxides of other early transition metals with wide gaps, HSE06 lay 1.0 eV above the measured edge of absorption on average."}, "notes": ["The chromate ion also absorbs light below this gap, by an excitation within the ion, so the gap is no edge of absorption."], "structure": {"cell": {"a": 5.814, "c": 7.478}, "sites": [["K", "1a", 0, 0, 0], ["K", "2d", "1/3", "2/3", 0.3386], ["Na", "1b", 0, 0, 0.5], ["Cr", "2d", "1/3", "2/3", 0.7762], ["O", "2d", "1/3", "2/3", 0.9928], ["O", "6i", 0.1802, 0.8198, 0.6983]], "relaxed_in": "r²SCAN", "starting_structure": "a measured one from the Crystallography Open Database"}, "values": {"band_gap_eV": 4.49, "gap_type": "indirect, but nearly direct", "valence_top_at": "Γ", "conduction_bottom_at": "M", "least_direct_gap_eV": 4.51, "least_direct_gap_at": "M", "band_gap_with_spin_orbit_eV": 4.49}, "ground_state": {"method": "r²SCAN", "program": "dft", "energy_above_hull_meV_per_atom": 0, "band_gap_eV": 3.32, "magnetic_order": "none"}, "notes_on_the_results": {"notes": ["Spin–orbit coupling doesn't change the gap in r²SCAN on this structure, and so is taken not to change HSE06's."]}, "run_times": {"this_property": ["HSE06 single point with band energies (14 atoms, 36 k-points, bands at 3 k-points): 18 s on 16 vCPUs (AMD EPYC).", "r²SCAN+SOC single point with band energies (14 atoms, 48 k-points, with a search for the band edges over many further k-points): 10 s on 16 vCPUs (AMD EPYC).", "Together these used 7.5 vCPU-minutes.", "Of these, the runs added for a study of the band edges with spin–orbit coupling (methods run: r²SCAN+SOC) used 2.7 vCPU-minutes.", "A calculation may also rest on runs that weren't added for it."]}}